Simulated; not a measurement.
{"formula": "BaNd2MnS5", "space_group": "I4/mcm", "property": "Bader charges", "method": {"name": "r²SCAN, with Bader's analysis of the density", "program": "our DFT code", "known_error": "In our tests on ten compounds of lanthanides with 4f in the core, our DFT code's charge on the lanthanide was 0.03 to 0.08 e higher than VASP's, and no other element's differed by more."}, "notes": ["A Bader charge is not an oxidation state: in a salt it's usually smaller, and in an alloy it also counts how the atoms share the space.", "Our own script averages the atoms' charges, and gives any maximum of the density on a bond between two like atoms of a non-metal or metalloid to those atoms.", "The remaining notes are on the crystal's structure and ground state.", "Nd is calculated as trivalent, with its 4f electrons held in the core, so their moment and levels are left out. Its PAW file is pslibrary's, regenerated with an added f projector that was set by agreement with VASP.", "r²SCAN can choose the wrong magnetic order, or give one to a crystal that really has none."], "caution": "The crystal's structure or ground state is in some doubt; see the notes after the results.", "structure": {"cell": {"a": 7.911, "c": 13.772}, "sites": [["Ba", "4a", 0, 0, 0.25], ["Nd", "8h", 0.1618, 0.6618, 0], ["Mn", "4b", 0, 0.5, 0.25], ["S", "4c", 0, 0, 0], ["S", "16l", 0.1509, 0.6509, 0.3668]], "relaxed_in": "r²SCAN", "starting_structure": "a measured one from the Crystallography Open Database"}, "values": {"mean_charges_e": {"Ba": 1.53, "Nd": 1.95, "Mn": 1.17, "S": -1.32}, "mean_basin_volumes_Å3": {"Ba": 26.5, "Nd": 18.5, "Mn": 12.8, "S": 27.8}}, "ground_state": {"method": "r²SCAN", "program": "our DFT code", "energy_above_hull_meV_per_atom": 8, "magnetic_order_without_4f_moments": "antiferromagnetic"}, "notes_on_the_results": {"notes": ["The remaining notes are on the crystal's structure and ground state.", "Without a U, the gap in r²SCAN of a compound with moments on an open d shell can be several times too narrow."]}, "run_times": {"this_property": ["Our DFT code, r²SCAN single point with Bader charges (18 atoms, 5×5×5 k-mesh, spin-polarised): 31 s on 16 vCPUs (AMD EPYC)."]}}